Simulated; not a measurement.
{"formula": "BaCa2Bi2", "space_group": "P-3m1", "property": "quasiparticle band gap", "method": {"name": "G₀W₀ from r²SCAN, without phonons or spin–orbit coupling, but for the values that name the coupling", "program": "dft", "known_error": "In our tests on nine simple compounds of Tl, Pb or Bi, G₀W₀ from r²SCAN was 0.3 eV too wide on average with spin–orbit coupling."}, "notes": ["For the gap with spin–orbit coupling, each band edge is moved as the coupling moves it in r²SCAN.", "The DFT code gives the quasiparticle levels, and our own scripts extrapolate them in plane waves and k-points and interpolate them onto a denser mesh of k-points."], "values": {"band_gap_eV": 2.01, "gap_type": "indirect, but nearly direct", "valence_top_at": "Γ", "conduction_bottom_at": "M", "least_direct_gap_eV": 2.05, "least_direct_gap_at": "Γ", "numerical_error_eV": 0.07, "quasiparticle_weight_at_valence_top": 0.76, "quasiparticle_weight_at_conduction_bottom": 0.77, "gap_between_the_same_states_in_r²SCAN_eV": 1.44, "gap_between_the_same_states_with_bare_exchange_eV": 5.9, "band_gap_with_spin_orbit_eV": 1.64, "gap_type_with_spin_orbit": "indirect", "least_direct_gap_with_spin_orbit_eV": 1.71}, "structure": {"cell": {"a": 5.243, "c": 8.428}, "sites": [["Ba", "1a", 0, 0, 0], ["Ca", "2d", "1/3", "2/3", 0.3631], ["Bi", "2d", "1/3", "2/3", 0.7525]], "relaxed_in": "r²SCAN+rVV10", "starting_structure": "a calculated one from the Open Quantum Materials Database"}, "ground_state": {"method": "r²SCAN+rVV10", "program": "dft", "energy_above_hull_meV_per_atom": 0, "band_gap_eV": 1.4, "band_gap_with_spin_orbit_eV": 1.03, "magnetic_order": "none"}, "notes_on_the_results": {"notes": ["G₀W₀ starts from r²SCAN without rVV10, whose gap on this structure is 1.44 eV.", "Other k-points, in another valley or along a flat band, lie so near an edge in energy that whether the gap is direct is too close to tell. Taken at face value, the conduction band is 0.04 eV higher at Γ than at M.", "On 100 k-points, with the screening and the empty bands cut off at 100 eV, G₀W₀'s gap is an unconverged 1.89 eV. Extrapolating the mesh, from 64 and 100 points, changes that by +0.02 eV. Extrapolating the basis, by runs with harder PAW files and cutoffs of up to 260 eV on a coarser mesh, and by a remainder that is fitted to higher cutoffs in small cells, changes it by +0.10 eV. The numerical error is about ±0.07 eV, mostly from the basis."]}, "run_times": {"this_property": ["G₀W₀@r²SCAN quasiparticle energies with their ground state, 2 runs (5 atoms, 486 bands, 100 eV screening cutoff): 14 s (100 k-points) and 26 s (4×4×4 k-mesh) on 16 vCPUs.", "G₀W₀@r²SCAN quasiparticle energies with their ground state, 4 runs (5 atoms, 4 k-points): from 7 s (486 bands, 100 eV screening cutoff) to 39 s (1,948 bands, 260 eV screening cutoff) on 4 vCPUs (AMD EPYC), summing to 71 s.", "r²SCAN+rVV10 single point with band energies (5 atoms, 75 k-points, bands at 19 k-points): 6 s on 4 vCPUs (AMD EPYC).", "r²SCAN single point, 2 runs (5 atoms): 7 s (75 k-points) and 8 s (240 k-points) on 4 vCPUs (AMD EPYC).", "r²SCAN single point with band energies, 2 runs (5 atoms, 75 k-points): 7 s (bands at 9 k-points) and 11 s (bands at 38 k-points) on 4 vCPUs (AMD EPYC).", "r²SCAN+SOC single point with band energies (5 atoms, 75 k-points, with a search for the band edges over many further k-points): 7 s on 16 vCPUs (Intel Xeon).", "Together these used 20 vCPU-minutes."]}}